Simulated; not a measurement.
{"formula": "HfFe4As2", "space_group": "P4_2/mnm", "property": "relaxed structure and formation energy", "method": {"name": "r²SCAN", "program": "dft", "known_error": "On magnetic metals in our tests, it missed measured formation enthalpies by 0.08 eV per atom and volumes by 2% on average. Its competing phases and elements may have used any of our builds. Put on one zero, their energies agreed within 0.13 meV per atom in nine of ten, but about one magnetic run in fifty ended in another state."}, "notes": ["A learned potential took the relaxation's first steps, and DFT finished it. No distortion of lower symmetry was looked for, except any that an order of spins or orbitals brings, so the crystal may be unstable against one.", "The values with spin–orbit coupling rest on a further run, with no atom moved and the spins started along c. All the others leave it out.", "The hull is built from a list of measured and predicted phases of these elements, in the same method. Most of those were relaxed by a learned potential and then loosely by DFT, which in a few left the potential's cell as it was.", "In our tests the cohesive energies of 22 transition metals missed by 0.4 eV per atom on average, and a compound carries its elements' errors in proportion.", "The states at the Fermi level are averaged over about 0.1 eV.", "Our list of phases has no other structure of this formula, so none was compared.", "r²SCAN puts the magnetic metals Cr, Fe and Co too low in energy beside many of their compounds, so one that has been made can seem unstable, most of all where that element is among its competing phases. In our tests, the formation energies of CoSb, Co₂P, Zr₂Co, HfCo₂, FeGe, FeSi and Cr₃Si lay about 0.1 to 0.2 eV per atom above measured ones, but those of Pt's alloys with Cr or Fe (CrPt₃, FePt, FePt₃ and Fe₃Pt) lay about as far below.", "r²SCAN can give a metal moments that are too large, or that the real one lacks, and can choose the wrong order."], "values": {"formation_energy_eV_per_atom": -0.279, "energy_above_hull_meV_per_atom": 91, "cohesive_energy_eV_per_atom": 4.67, "band_gap_eV": 0.0, "states_at_fermi_level_per_eV_per_atom": 0.59, "unenhanced_sommerfeld_coefficient_mJ_per_K2_per_mol_of_atoms": 1.38, "density_g_per_cm3": 9.42, "volume_Å3_per_atom": 13.9, "magnetic_order": "ferromagnetic", "kind_of_order_is_decided_in_this_method": true, "net_moment_μB_per_formula_unit": 9.64, "formation_energy_with_spin_orbit_eV_per_atom": -0.277, "band_gap_with_spin_orbit_eV": 0.0, "states_at_fermi_level_with_spin_orbit_per_eV_per_atom": 0.58, "dimensions_of_bonding": 3, "is_polar": false, "nearest_neighbours_Å": {"Fe–As": 2.38, "Hf–As": 2.85}, "neighbours": {"Hf": "6 As (4 at 2.85 and 2 at 2.93 Å) and 12 Fe (4 at 3.07 and 8 at 3.22 Å) [HfAs₆ octahedron, angles 85 to 95°]", "Fe": "3 As (1 at 2.38 and 2 at 2.41 Å), 6 Fe (1 at 2.53, 1 at 2.56 and 4 at 2.63 Å) and 3 Hf (1 at 3.07 and 2 at 3.22 Å) [1 more As at 3.24 Å]", "As": "6 Fe (2 at 2.38 and 4 at 2.41 Å) and 3 Hf (2 at 2.85 and 1 at 2.93 Å)"}, "shortest_distances_of_other_pairs_Å": {"Hf–Hf": 3.85}, "lowest_mixture_of_other_formulas": [{"formula": "Fe14As", "space_group": "P-1", "share_of_atoms": 0.612, "formation_energy_eV_per_atom": -0.029, "structure_is_from": "our own calculations"}, {"formula": "HfAs2", "space_group": "Pnma", "share_of_atoms": 0.306, "formation_energy_eV_per_atom": -0.842, "structure_is_from": "the Materials Project"}, {"formula": "HfAs", "space_group": "P6_3/mmc", "share_of_atoms": 0.082, "formation_energy_eV_per_atom": -1.151, "structure_is_from": "the Materials Project"}], "energy_above_that_mixture_meV_per_atom": 91}, "structure": {"cell": {"a": 7.111, "c": 3.848}, "sites": [["Hf", "2a", 0, 0, 0], ["Fe", "8i", 0.1503, 0.5954, 0], ["As", "4f", 0.2912, 0.2912, 0]], "relaxed_in": "r²SCAN", "before_relaxation": {"source": "a calculated one, made by putting other elements into a structure from the Materials Project or the Crystallography Open Database and relaxing it with the learned potential PET-OMat", "space_group": "P4_2/mnm", "cell": {"a": 7.031, "c": 3.75}, "sites": [["Hf", "2a", 0, 0, 0], ["Fe", "8i", 0.1495, 0.588, 0], ["As", "4f", 0.2849, 0.2849, 0]]}}, "notes_on_the_results": {"notes": ["Through its 6 As, Hf shares edges with 2 Hf and 12 Fe, and corners with 8 Hf (Hf–As–Hf 138°) and 12 Fe. Through its 3 As, Fe shares edges with 3 Hf and 1 Fe, and corners with 3 Hf and 13 Fe (Fe–As–Fe 66 to 147°).", "The formation energy is relative to hcp Hf, ferromagnetic bcc Fe and black As (not its usual form).", "The relaxed crystal is itself among the listed phases, one built by analogy with a form of HfNi₄As₂."]}, "run_times": {"relaxation_and_ground_state": ["The learned potential PET-OMat, first guess at the structure, which DFT may not use (14 atoms): 11 s on 4 vCPUs (Intel Xeon).", "r²SCAN single point, 18 runs: from 21 s (14 atoms, 160 k-points, light settings) to 2.5 min (28 atoms, 96 k-points, spin-polarised, light settings) on 4 vCPUs (Intel Xeon), summing to 18 min.", "r²SCAN single point, 5 runs (spin-polarised): from 14 s (28 atoms, 96 k-points, light settings) to 2.9 min (56 atoms, 5×5×5 k-mesh) on 16 vCPUs (AMD EPYC), summing to 6.2 min.", "r²SCAN relaxation, 2 runs (spin-polarised): 4.5 min (14 atoms, 216 k-points, 7 steps) and 5.6 min (28 atoms, 96 k-points, 6 steps) on 4 vCPUs.", "r²SCAN relaxation, 2 runs (spin-polarised): 26 s (14 atoms, 192 k-points, 6 steps) and 15 min (56 atoms, 75 k-points, 12 steps) on 16 vCPUs (Intel Xeon).", "r²SCAN single point with band energies (14 atoms, 448 k-points, bands at 138 k-points, spin-polarised): 1.9 min on 4 vCPUs (Intel Xeon 6975P-C).", "r²SCAN single point with density of states (14 atoms, 108 k-points, 864-point k-mesh for the density of states, spin-polarised): 32 s on 16 vCPUs (AMD EPYC).", "r²SCAN+SOC single point with density of states (14 atoms, 108 k-points, 864-point k-mesh for the density of states): 18 s on one H100 GPU.", "Together these used 7.8 vCPU-hours and 18 s of an H100."]}}